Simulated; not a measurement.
{"formula": "Mg2SiO4", "space_group": "P-3m1", "property": "point defect", "of": {"defect": "P on Si's site"}, "method": {"name": "DD-RSH-CAM supercell at one k-point, with the atoms held where r²SCAN left them after a search in PBEsol, and corrected for its size", "program": "VASP 6.6.1, with our DFT code for the band gap and the permittivities, and pydefect 0.10.1 for the correction", "known_error": "Seventeen donors' levels were 0.19 eV from measured ones on average, but the six deeper than 0.1 eV were 0.4 off and the worst 1.7."}, "notes": ["Charges from +1 to −1 were calculated, in a supercell of 84 atoms whose images lie 9.6 Å apart. There, at one mean-value k-point, away from Γ, VASP relaxed twelve defect structures with PBEsol, and then, with r²SCAN, the best at each charge that the defect held. A relaxation stops, often at its first step in the second functional, once it is predicted to gain under 4 meV more in the first or 8 meV in the second, and that gain is counted. One that runs out of steps may have up to 50 meV left. The size correction (after Kumagai and Oba) uses a static permittivity of 6.7 to 7.9 by axis.", "VASP then ran DD-RSH-CAM on four of the defect's structures and on the perfect cell, with the atoms held. Those are the states that were stable in r²SCAN or might become so, and the hybrid hasn't tested any other charge. The valence-band top is the perfect cell's highest level, moved by r²SCAN's step from its k-point to the true top, and the gap of 9.1 eV is DD-RSH-CAM's by our DFT code. DD-RSH-CAM's share of exact exchange falls from 100% at short range to 37% at long range, which is the inverse of the crystal's electronic permittivity, and is half way between at 0.3 Å.", "Only the nearest neighbours are listed, so longer bonds may be left out.", "In our tests on nine oxides of Zn, Cd or main-group metals, DD-RSH-CAM's gap was always wider than the measured one, by 0.7 eV on average. So this gap may be too wide, and levels may lie nearer one edge or both than is given.", "The remaining notes are on the crystal's structure and ground state.", "A real form can lie above another if it is made at high pressure or temperature. DFT can also misrank two forms, as r²SCAN puts rutile above anatase, and hcp Co above bcc.", "The gap in r²SCAN is typically 20 to 30% too narrow, by our tests."], "caution": "Some of these results are doubtful; see the notes after them.", "structure": {"cell": {"a": 5.939, "c": 4.777}, "sites": [["Mg", "1a", 0, 0, 0], ["Mg", "3f", 0.5, 0, 0.5], ["Si", "2d", "1/3", "2/3", 0.073], ["O", "2d", "1/3", "2/3", 0.735], ["O", "6i", 0.1884, 0.8116, 0.2232]], "relaxed_in": "r²SCAN", "starting_structure": "a calculated one from the Materials Project"}, "values": {"host_band_gap_eV": 9.11, "stable_charges": [1, -1], "transition_levels": [{"charges": "+1/-1", "above_valence_band_eV": 7.57, "below_conduction_band_eV": 1.54}]}, "ground_state": {"method": "r²SCAN", "program": "our DFT code", "energy_above_hull_meV_per_atom": 66, "magnetic_order": "none"}, "notes_on_the_results": {"notes": ["As the Fermi level rises through the gap, the defect's charge goes from +1 to −1. (+1/−1) lies 7.57 eV above the valence-band top and 1.54 eV below the conduction-band bottom. It takes more than one electron at once (negative U), and there the charge 0 lies 0.92 eV higher.", "Counting from the valence-band top, the study from r²SCAN's energies, in HSE06's gap of 6.7 eV, has (+1/0) at 5.36 eV; (0/−1) unsettled at 5.97 eV. That puts (+1/0) 1.31 eV below HSE06's conduction-band bottom. That study's energy at a charge of 0 isn't plain r²SCAN's, whose self-interaction tends to spread a carrier. The trapped electron's energy is taken from its orbital, as calculated in the same structure without that carrier. Not all of that study's levels are settled.", "At a charge of +1, it has 4 O at 1.53 to 1.56 Å, where Si had 4 O at 1.61 to 1.65 Å. At a charge of −1, it has 3 O at 1.59 Å, where Si had 4 O at 1.61 to 1.65 Å (of which 1 O is now 3.10 Å away), and lies 0.9 Å off the site.", "At a charge of +1, DD-RSH-CAM leaves a force of 0.8 eV/Å, net of any in the perfect cell, on an atom, so that state might gain up to some tenths of an eV by relaxing. With self-interaction taken out, the study in r²SCAN traps an electron 1.31 eV from the conduction-band bottom, at a charge of 0. Methods can differ by half an eV or more on such a carrier, even on one structure.", "The remaining notes are on the crystal's structure and ground state.", "The crystal lies 66 meV per atom above another structure of this formula, a measured one (COD 9014297) in space group Pnma."]}, "run_times": {"this_property": ["Our DFT code, r²SCAN DFPT permittivity and Born charges with their ground state (14 atoms, 80 k-points, further k-points of its own for the field's response): 7 s on 16 vCPUs (AMD EPYC).", "Our DFT code, RPA@r²SCAN dielectric matrix at one q-point with its ground state (14 atoms, 9 k-points, 1,310 empty bands, 150 eV screening cutoff): 17 s on 16 vCPUs (AMD EPYC).", "Our DFT code, DD-RSH-CAM single point (14 atoms, 48 k-points): 19 s on 16 vCPUs (AMD EPYC).", "Our DFT code, r²SCAN single point (14 atoms, 80 k-points): 6 s on 4 vCPUs (AMD EPYC).", "Our DFT code, HSE06 single point (14 atoms, 48 k-points): 13 s on 16 vCPUs (AMD EPYC).", "Our DFT code, r²SCAN single point with band energies (14 atoms, 150 k-points, bands at 4 k-points): 9 s on 4 vCPUs (AMD EPYC).", "Our DFT code, r²SCAN DFPT Γ-point phonons, permittivity and Born charges with their ground state (14 atoms, 80 k-points, further k-points of its own for the field's response): 19 s on 16 vCPUs (AMD EPYC).", "pydefect, finite-size charge corrections, 16 runs: 2 to 4 s each on 4 vCPUs, summing to 47 s.", "Its runs, timed or not, include those on the perfect crystal, and the semilocal search for the defect's structures."]}}